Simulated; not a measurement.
{"formula": "LiTl5Br6", "space_group": "C2/m", "property": "Bader charges", "method": {"name": "r²SCAN+rVV10, with Bader's analysis of the density", "program": "our DFT code", "known_error": "In our tests on over 100 crystals, our DFT code's and VASP's mean charges of an element differed by 0.01 e in the median, and by about 0.3 e at most, in perchlorates, where our DFT code's match a calculation with all the electrons."}, "notes": ["A Bader charge is not an oxidation state: in a salt it's usually smaller, and in an alloy it also counts how the atoms share the space.", "Our own script averages the atoms' charges, and gives any maximum of the density on a bond between two like atoms of a non-metal or metalloid to those atoms.", "The values leave out spin–orbit coupling.", "The remaining notes are on the crystal's structure and ground state.", "Without spin–orbit coupling, the gap in r²SCAN+rVV10 of a halide of Tl or Pb is typically about 10% too narrow.", "With spin–orbit coupling a gap in r²SCAN+rVV10 is usually too narrow, so it needn't be nearer the real one than the gap without."], "values": {"mean_charges_e": {"Li": 0.92, "Tl": 0.66, "Br": -0.7}, "mean_basin_volumes_Å3": {"Li": 4.3, "Tl": 32.2, "Br": 37.7}}, "structure": {"cell": {"a": 8.057, "b": 13.157, "c": 7.791, "beta": 108.44}, "sites": [["Li", "2a", 0, 0, 0], ["Tl", "2d", 0, 0.5, 0.5], ["Tl", "4g", 0, 0.3409, 0], ["Tl", "4h", 0, 0.1828, 0.5], ["Br", "4i", 0.2135, 0, 0.7355], ["Br", "8j", 0.2119, 0.1465, 0.2139]], "relaxed_in": "r²SCAN+rVV10", "starting_structure": "a calculated one from the Alexandria database"}, "ground_state": {"method": "r²SCAN+rVV10", "program": "our DFT code", "energy_above_hull_meV_per_atom": 47, "magnetic_order": "none"}, "run_times": {"this_property": ["Our DFT code, r²SCAN+rVV10 single point with Bader charges (12 atoms, 96 k-points): 13 s on 16 vCPUs (Intel Xeon)."]}}